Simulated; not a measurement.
{"formula": "In", "space_group": "Fmmm", "property": "electric field gradients and quadrupole couplings", "method": {"name": "r²SCAN", "program": "dft", "known_error": "In our tests on 74 crystals, 83 quadrupole couplings of various elements lay typically 10% from the measured ones, and within 25% four times in five, though small ones can be far off."}, "notes": ["The gradients are for atoms at rest. Vzz is the tensor's principal value of largest size. A coupling is the size of eQVzz/h, for the isotope's tabulated quadrupole moment Q (Stone, IAEA, INDC(NDS)-0833, 2021).", "Spin–orbit coupling is left out, which can move the gradients at and beside In. In our tests it moved some heavy elements' by next to nothing, and Bi's in Bi₂Se₃ by over half."], "caution": "The crystal's structure or ground state is in some doubt; see the notes after the results.", "values": {"sites": {"In": {"Vzz_1e21_V_per_m2": 1.92, "asymmetry": 0.1, "Vzz_axis": "along b", "isotope": "115In", "quadrupole_coupling_size_MHz": 35.8, "highest_NQR_line_MHz": 5.96}}}, "measured": ["Measured on In (I4/mmm): quadrupole coupling 45.24 MHz (for In, for ¹¹⁵In, at 4.2 K, by nuclear quadrupole resonance, on a polycrystal)."], "structure": {"cell": {"a": 3.204, "b": 5.66, "c": 11.78}, "sites": [["In", "8i", 0, 0, 0.1294]], "relaxed_in": "r²SCAN", "starting_structure": "a calculated one from the Open Quantum Materials Database"}, "ground_state": {"method": "r²SCAN", "program": "dft", "energy_above_hull_meV_per_atom": 0, "magnetic_order": "none"}, "notes_on_the_results": {"notes": ["By Löwdin's projections, In's p orbital along the axis of Vzz holds 0.56 electrons, and the two across it 0.59 each on average. These counts move charge from anions to cations, so they compare only between sites with like neighbours, and to about 0.03 electron. In our tests an imbalance of under 0.2 electron followed the gradient poorly.", "The remaining notes are on the crystal's structure and ground state.", "The crystal's relaxation moved far from the starting structure."]}, "run_times": {"this_property": ["r²SCAN single point with electric field gradients (2 atoms, 20,480 k-points): 15 s on 16 vCPUs (Intel Xeon).", "r²SCAN single point with electric field gradients (2 atoms, 7,500 k-points): 23 s on 4 vCPUs (Intel Xeon).", "r²SCAN single point (2 atoms, 4,116 k-points): 19 s on 4 vCPUs (Intel Xeon).", "Together these used 6.8 vCPU-minutes."]}}